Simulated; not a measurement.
{"formula": "La6Rh3Sn", "space_group": "P2_1/m", "property": "electric field gradients and quadrupole couplings", "method": {"name": "r²SCAN", "program": "dft", "known_error": "In our tests on 74 crystals, 83 quadrupole couplings of various elements lay typically 10% from the measured ones, and within 25% four times in five, though small ones can be far off."}, "notes": ["The gradients are for atoms at rest. Vzz is the tensor's principal value of largest size. A coupling is the size of eQVzz/h, for the isotope's tabulated quadrupole moment Q (Stone, IAEA, INDC(NDS)-0833, 2021). A site's number counts its element's sites in the structure's order.", "Spin–orbit coupling is left out, which can move the gradients at and beside Sn. In our tests it moved some heavy elements' by next to nothing, and Bi's in Bi₂Se₃ by over half."], "caution": "Some of these results are doubtful; see the notes after them.", "values": {"sites": {"La1": {"Vzz_1e21_V_per_m2": -4.21, "asymmetry": 0.43, "Vzz_axis": "at 88° to its shortest bond (to Rh)", "isotope": "139La", "quadrupole_coupling_size_MHz": 21.0, "highest_NQR_line_MHz": 4.41}, "La2": {"Vzz_1e21_V_per_m2": -3.28, "asymmetry": 0.55, "Vzz_axis": "towards a neighbouring Rh", "isotope": "139La", "quadrupole_coupling_size_MHz": 16.3, "highest_NQR_line_MHz": 3.39}, "La3": {"Vzz_1e21_V_per_m2": 9.32, "asymmetry": 0.58, "Vzz_axis": "at 68° to its shortest bond (to Rh)", "isotope": "139La", "quadrupole_coupling_size_MHz": 46.4, "highest_NQR_line_MHz": 9.59}, "La4": {"Vzz_1e21_V_per_m2": 16.2, "asymmetry": 0.09, "Vzz_axis": "towards a neighbouring Rh", "isotope": "139La", "quadrupole_coupling_size_MHz": 80.7, "highest_NQR_line_MHz": 17.3}, "La5": {"Vzz_1e21_V_per_m2": -3.09, "asymmetry": 0.54, "Vzz_axis": "at 60° to its shortest bond (to Rh)", "isotope": "139La", "quadrupole_coupling_size_MHz": 15.4, "highest_NQR_line_MHz": 3.2}, "La6": {"Vzz_1e21_V_per_m2": 11.9, "asymmetry": 0.26, "Vzz_axis": "towards a neighbouring Rh", "isotope": "139La", "quadrupole_coupling_size_MHz": 59.1, "highest_NQR_line_MHz": 12.6}, "Rh1": {"Vzz_1e21_V_per_m2": -6.94, "asymmetry": 0.06}, "Rh2": {"Vzz_1e21_V_per_m2": 4.83, "asymmetry": 0.83}, "Rh3": {"Vzz_1e21_V_per_m2": -10.8, "asymmetry": 0.21}, "Sn": {"Vzz_1e21_V_per_m2": 3.21, "asymmetry": 0.47}}}, "structure": {"cell": {"a": 11.887, "b": 4.328, "c": 12.419, "beta": 107.91}, "sites": [["La", "2e", 0.0333, 0.25, 0.3952], ["La", "2e", 0.1055, 0.25, 0.9436], ["La", "2e", 0.3631, 0.25, 0.5384], ["La", "2e", 0.5806, 0.25, 0.9117], ["La", "2e", 0.7108, 0.25, 0.2338], ["La", "2e", 0.7847, 0.25, 0.7413], ["Rh", "2e", 0.0423, 0.25, 0.1637], ["Rh", "2e", 0.3427, 0.25, 0.914], ["Rh", "2e", 0.8202, 0.25, 0.5064], ["Sn", "2e", 0.4478, 0.25, 0.3035]], "relaxed_in": "r²SCAN", "starting_structure": "a calculated one from the Alexandria database"}, "ground_state": {"method": "r²SCAN", "program": "dft", "energy_above_hull_meV_per_atom": 48, "magnetic_order": "none"}, "notes_on_the_results": {"notes": ["At Rh1, Rh2, Rh3 and Sn, a coarser mesh of k-points may change the gradient by up to a quarter, or by 0.04 × 10²¹ V/m² where it is small.", "Where the asymmetry is near 1, Vzz's sign and axis say little."]}, "run_times": {"this_property": ["r²SCAN single point with electric field gradients, 2 runs (20 atoms): 44 s (144 k-points) and 1.8 min (320 k-points) on 16 vCPUs (Intel Xeon)."]}}